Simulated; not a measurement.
{"formula": "SBr3Cl", "space_group": "Pmn2_1", "property": "orbital make-up of the electronic states", "method": {"name": "r²SCAN+rVV10, with Löwdin's projections of the states", "program": "our DFT code", "known_error": "In our tests on 61 crystals, our DFT code and VASP agreed within 0.05 eV on a centre and 1 point on a share nine times in ten, but another choice of orbitals often changes a share by 10 to 60% of itself, and typically moves a centre by 0.1 eV, or by 0.3 for an early metal's d and 0.7 for a metal's p."}, "notes": ["Our DFT code projects the states on free atoms' orbitals, made orthogonal by Löwdin's method, and our own script averages over energy, so counts and shares are approximate.", "A shell's centre is the mean energy of the middle 80% of its filled states, over all its element's atoms, and its marks are the means around their 10% and 90% points. Its count includes its share of the bonds, so a formally empty shell has one too.", "Energies are from the valence-band top, and states are counted down to −17 eV. A shell may have gaps between its marks, so its centre is a mean and needn't be a level. Weight in a distant band can pull a mark far out, and the centre too.", "The shares of the highest filled and the lowest empty state are means over any states that are degenerate with them. Those within 0.3 eV can differ, since a flatter band nearby can outweigh that state.", "The rest of the states lies in shells that aren't named, such as most elements' outer s, or in no orbital, as between the atoms.", "These states are calculated without spin–orbit coupling, which would split Br 4p.", "The remaining notes are on the crystal's structure and ground state.", "The gap of a halide in r²SCAN+rVV10 is typically 25 to 35% too narrow, by our tests."], "caution": "The crystal's structure or ground state is in some doubt; see the notes after the results.", "values": {"filled_shells": {"S 3p": {"electrons_per_atom": 3.6, "centre_eV": null, "lower_mark_eV": null, "upper_mark_eV": -0.6}, "Br 4p": {"electrons_per_atom": 5.1, "centre_eV": -1.88, "lower_mark_eV": -5.0, "upper_mark_eV": -0.4}, "Cl 3p": {"electrons_per_atom": 5.0, "centre_eV": -3.29, "lower_mark_eV": -6.1, "upper_mark_eV": -1.1}}, "shares_within_0.3_eV_of_the_valence_band_top_percent": {"Br 4p": 78, "S 3p": 13, "Cl 3p": 7, "the rest": 3}, "shares_within_0.3_eV_of_the_conduction_band_bottom_percent": {"Br 4p": 59, "S 3p": 26, "Cl 3p": 5, "the rest": 10}, "shares_of_the_highest_filled_state_percent": {"Br 4p": 84, "S 3p": 11, "Cl 3p": 2, "the rest": 3}, "shares_of_the_lowest_empty_state_percent": {"Br 4p": 63, "S 3p": 22, "Cl 3p": 4, "the rest": 10}}, "structure": {"cell": {"a": 7.741, "b": 8.243, "c": 4.969}, "sites": [["S", "2a", 0, 0.1843, 0], ["Br", "2a", 0, 0.8066, 0.1499], ["Br", "4b", 0.2317, 0.1928, 0.2952], ["Cl", "2a", 0, 0.4131, 0.8559]], "relaxed_in": "r²SCAN+rVV10", "starting_structure": "a calculated one from the Alexandria database"}, "ground_state": {"method": "r²SCAN+rVV10", "program": "our DFT code", "energy_above_hull_meV_per_atom": 16, "magnetic_order": "none"}, "notes_on_the_results": {"notes": ["Part of S 3p lies far down, among the s bands, which pull its lower mark down to −9.5 eV, and can pull its centre too, which comes out at −4.54 eV, so neither is given as a value.", "The remaining notes are on the crystal's structure and ground state.", "The crystal's relaxation moved far from the starting structure.", "Another structure of this formula, one from Alexandria in space group Ama2, lies 15 meV per atom below the crystal."]}, "run_times": {"this_property": ["Our DFT code, r²SCAN+rVV10 single point with density of states (10 atoms, 60 k-points, 539-point k-mesh for the density of states): 43 s on 16 vCPUs (Intel Xeon)."]}}